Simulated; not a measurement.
{"formula": "Rh2O3", "space_group": "Pbcn", "property": "dielectric response", "method": {"name": "r²SCAN perturbation theory, at 0 K", "program": "dft"}, "notes": ["In our tests on crystals that have gaps under 1.5 eV and no Pb or Bi, the electronic permittivity was up to 40% off.", "The indices and the reflectance, at normal incidence, hold well below the gap and above the vibrations, and the polarisability is by Clausius and Mossotti's relation. A single permittivity is a mean over directions, and the single index and the reflectance follow from the mean electronic permittivity. The principal indices are listed lowest first, and the birefringence is their spread.", "Tensors have x along a and y in the plane of a and b, and a Born tensor is that of the atom at its site's listed position, with a row for each direction of the field. An element's sites are numbered in the structure's order.", "The listed frequencies are harmonic, at Γ and transverse, with each degenerate set given once. Stability away from Γ wasn't calculated.", "The remaining notes are on the crystal's structure and ground state.", "The measured crystal that matches it was made under high pressure, and may be only metastable at normal pressure."], "caution": "Some of these results are doubtful; see the notes after them.", "values": {"static_permittivity": 16.9, "electronic_permittivity": 14.8, "ionic_permittivity": 2.06, "refractive_index": 3.85, "principal_refractive_indices": [3.608, 3.894, 4.024], "birefringence": 0.416, "reflectance_below_the_gap": 0.345, "electronic_polarisability_Å3_per_formula_unit": 9.95, "static_permittivity_tensor": [[15.7, 0, 0], [0, 16.8, 0], [0, 0, 18.1]], "electronic_permittivity_tensor": [[13.0, 0, 0], [0, 15.2, 0], [0, 0, 16.2]], "born_charges_e": [{"site": "Rh", "mean": 1.85, "tensor": [[1.71, 0.5, -1.18], [-0.65, 1.87, -0.7], [-0.87, -0.04, 1.97]]}, {"site": "O1", "mean": -1.28, "tensor": [[-0.01, 0, 0.2], [0, -1.84, 0], [0.03, 0, -1.99]]}, {"site": "O2", "mean": -1.21, "tensor": [[-1.71, 0.27, 0.02], [0.27, -0.95, 0.66], [-0.15, 0.61, -0.98]]}], "infrared_active_frequencies_cm-1": [134, 187, 219, 235, 254, 299, 428, 438, 466, 503, 512, 518, 557, 572, 575, 597, 601, 618, 658, 662], "permittivity_that_each_adds": [0.38, 0.03, 0.07, 0.01, 0.08, 0.04, 0.0, 0.2, 0.04, 0.0, 0.11, 0.12, 0.33, 0.08, 0.03, 0.06, 0.2, 0.22, 0.0, 0.05], "other_optical_frequencies_cm-1": [149, 182, 186, 197, 217, 222, 240, 259, 266, 267, 281, 282, 288, 290, 317, 416, 420, 459, 467, 480, 493, 525, 530, 539, 547, 553, 556, 561, 565, 572, 578, 583, 585, 594, 596, 653, 659], "highest_polar_longitudinal_frequency_cm-1": 667}, "structure": {"cell": {"a": 7.265, "b": 5.183, "c": 5.389}, "sites": [["Rh", "8d", 0.1063, 0.2497, 0.0308], ["O", "4c", 0, 0.5511, 0.25], ["O", "8d", 0.1512, 0.1062, 0.3872]], "relaxed_in": "r²SCAN", "starting_structure": "a measured one from the Crystallography Open Database"}, "ground_state": {"method": "r²SCAN", "program": "dft", "energy_above_hull_meV_per_atom": 0, "magnetic_order": "none"}, "notes_on_the_results": {"notes": ["The k-mesh may be coarse for the vibrations. It wasn't refined further, since a small error in their forces would change the static permittivity by under 4%.", "The least direct gap is only 0.98 eV in r²SCAN, whose gaps are usually too narrow, so the electronic permittivity and the figures that follow from it may be too large. In our tests r²SCAN's ε∞ was 7% above measurement in GaAs, but 29% in Cu₂O, whose band edge has d states.", "Of the 2.06 that the ions add to the mean permittivity, 0.38 comes from the vibration at 134 cm⁻¹ (kinetic energy 85% Rh and 15% O), 0.33 from that at 557 cm⁻¹ (89% O and 11% Rh) and 0.22 from that at 618 cm⁻¹ (84% O and 16% Rh). The polar vibrations' mean frequency, weighted by what each adds and taken over inverse squares, is 261 cm⁻¹.", "The lowest optical vibration's kinetic energy is 85% Rh and 15% O, and the highest one's 91% O.", "The structure's symmetry forbids piezoelectricity.", "The remaining notes are on the crystal's structure and ground state.", "In our tests on compounds of Rh, Ir, Pd, Pt or Au with oxygen or a halogen, so narrow a gap in r²SCAN was typically 45 to 65% narrower than HSE06's, which may itself be too wide."], "on_the_method": {"known_error": "In our tests against measurements, in r²SCAN, electronic permittivities over 5, in transition metals' compounds, were typically 16% too high (12 crystals), and static ones under 20 in those compounds were 13% off (10, mostly measured at room temperature)."}}, "run_times": {"this_property": ["r²SCAN DFPT Γ-point phonons, permittivity and Born charges with their ground state (20 atoms, 120 k-points, further k-points of its own for the field's response): 73 s on 16 vCPUs (AMD EPYC)."]}}